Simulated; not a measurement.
{"formula": "BaMn2O3", "space_group": "Immm", "property": "relaxed structure and formation energy", "method": {"name": "r²SCAN+U (U = 1.7 eV on Mn)", "program": "dft", "known_error": "On oxides and halides with a U in our tests, it missed measured formation enthalpies by 0.03 eV per atom and volumes by 1% on average. Its competing phases and elements may have used any of our builds. Put on one zero, their energies agreed within 0.13 meV per atom in nine of ten, but about one magnetic run in fifty ended in another state."}, "notes": ["A learned potential took the relaxation's first steps, and DFT finished it. No distortion of lower symmetry was looked for, except any that an order of spins or orbitals brings, so the crystal may be unstable against one.", "The hull is built from a list of measured and predicted phases of these elements, in the same method. Most of those were relaxed by a learned potential and then loosely by DFT, which in a few left the potential's cell as it was.", "The energies of the metals with a U, and of O₂, F₂ and Cl₂, each have a shift that is fitted to measured formation enthalpies.", "A label such as O1 counts that element's sites, in the structure's order.", "The formation energy is relative to bcc Ba, Mn's fitted energy and O₂'s fitted energy.", "Our list of phases has no other structure of this formula, so none was compared.", "Its gap is called direct or indirect in the zone of the magnetic cell, which is twice as large as the crystal's primitive cell and folds its bands.", "In our tests on oxides of divalent Mn or Ni, the gap in r²SCAN with a U was mostly too narrow, by up to 1.8 eV.", "r²SCAN+U can choose the wrong magnetic order, or give one to a crystal that really has none."], "caution": "Some of these results are doubtful; see the notes after them.", "structure": {"cell": {"a": 3.546, "b": 4.381, "c": 10.973}, "sites": [["Ba", "2a", 0, 0, 0], ["Mn", "4i", 0, 0, 0.312], ["O", "2c", 0.5, 0.5, 0], ["O", "4j", 0.5, 0, 0.2043]], "relaxed_in": "r²SCAN+U (U = 1.7 eV on Mn)", "before_relaxation": {"source": "a measured one from the Crystallography Open Database", "space_group": "Immm", "cell": {"a": 3.552, "b": 4.385, "c": 10.967}, "sites": [["Ba", "2a", 0, 0, 0], ["Mn", "4i", 0, 0, 0.3117], ["O", "2c", 0.5, 0.5, 0], ["O", "4j", 0.5, 0, 0.203]]}}, "values": {"formation_energy_eV_per_atom": -2.311, "energy_above_hull_meV_per_atom": 0, "band_gap_eV": 1.87, "gap_is_direct": false, "least_direct_gap_eV": 2.19, "density_g_per_cm3": 5.75, "volume_Å3_per_atom": 14.2, "magnetic_order": "antiferromagnetic", "kind_of_order_is_decided_in_this_method": true, "net_moment_μB_per_formula_unit": 0.0, "dimensions_of_bonding": 3, "is_polar": false, "nearest_neighbours_Å": {"Mn–O": 2.06, "Ba–O": 2.82}, "neighbours": {"Ba": "8 O (4 at 2.82 and 4 at 2.86 Å) [BaO₈ cube]", "Mn": "5 O (1 at 2.06, 2 at 2.13 and 2 at 2.20 Å) [MnO₅ trigonal bipyramid]", "O1": "2 Mn at 2.06 Å (180° apart) and 4 Ba at 2.82 Å", "O2": "4 Mn (2 at 2.13 and 2 at 2.20 Å) and 2 Ba at 2.86 Å"}, "shortest_distances_of_other_pairs_Å": {"Mn–Mn": 3.13, "Ba–Mn": 3.42, "Ba–Ba": 3.55}, "lowest_mixture_of_other_formulas": [{"formula": "BaMnO2", "space_group": "P3_121", "share_of_atoms": 0.667, "formation_energy_eV_per_atom": -2.459, "structure_is_by_analogy": true}, {"formula": "MnO", "space_group": "Fm-3m", "share_of_atoms": 0.333, "formation_energy_eV_per_atom": -1.97, "structure_is_from": "the Materials Project"}], "energy_above_that_mixture_meV_per_atom": -16}, "measured": ["Measured at an unlisted temperature: a = 3.552 Å, b = 4.385 Å and c = 10.967 Å (Sander and Müller-Buschbaum, Zeitschrift für anorganische und allgemeine Chemie, 1979; COD 2002227). The relaxed volume is 0.2% smaller. In the measured cell, the relaxed fractional coordinates put every atom within 0.02 Å of its measured place.", "The measured magnetic order is antiferromagnetic, at 3 K, by neutron diffraction, on a powder (Valldor et al., arXiv:1010.1183, 2010).", "The measured ordered moment of its Mn atoms is about 4.7 μB, at 3 K, by neutron diffraction, on a powder (Valldor et al., arXiv:1010.1183, 2010).", "The measured Néel temperature is 184 K, from the heat capacity, on a single crystal (Valldor et al., arXiv:1010.1183, 2010).", "A real order can be non-collinear, or repeat over a longer distance than any of the few arrangements that are calculated.", "An ordered moment that is measured by neutrons includes the orbital part, and in an antiferromagnet is lowered by zero-point fluctuations of the spins, while a calculated one is the spin within a sphere.", "Measured: volume 14.23 Å³/atom (diffraction)."], "notes_on_the_results": {"notes": ["Through its 8 O, Ba shares faces with 2 Ba, edges with 2 Ba and 10 Mn, and corners with 4 Ba and 4 Mn. Through its 5 O, Mn shares edges with 5 Ba and 4 Mn, and corners with 2 Ba and 5 Mn (Mn–O–Mn 113 to 180°).", "The relaxed crystal is itself among the listed phases, one from the Materials Project, and the Materials Project or the COD lists a sample in its space group.", "In its magnetic order, a distortion strains the crystal by up to 0.4%, which is averaged out in the structure that is given.", "Occupations of the d shells' natural orbitals, out of 1 for each spin, with U = 1.7 eV on Mn: Mn, majority 1.00 × 2, 0.99, 0.98 × 2 and minority 0.11, 0.08, 0.07, 0.05, 0.04."]}, "run_times": {"relaxation_and_ground_state": ["r²SCAN+U single point, 17 runs (spin-polarised): from 9 s (6 atoms, 120 k-points) to 18 s (12 atoms, 120 k-points, light settings) on 4 vCPUs, summing to 3.9 min.", "r²SCAN+U single point, 2 runs (12 atoms, spin-polarised): 9 s (288 k-points) and 17 s (128 k-points, light settings) on 16 vCPUs (AMD EPYC).", "r²SCAN+U search for the lowest filling of the orbitals (6 atoms, 32 k-points, spin-polarised, light settings): 12 s on 4 vCPUs (Intel Xeon).", "r²SCAN+U relaxation (6 atoms, 200 k-points, spin-polarised, 6 steps): 19 s on 4 vCPUs (AMD EPYC).", "r²SCAN+U relaxation (12 atoms, 60 k-points, spin-polarised, 6 steps): 10 s on 16 vCPUs (AMD EPYC).", "r²SCAN+U single point with band energies, 3 runs (12 atoms, 288 k-points, spin-polarised): from 13 s (bands at 20 k-points) to 20 s (bands at 95 k-points) on 16 vCPUs (AMD EPYC), summing to 51 s.", "Together these used 41 vCPU-minutes."]}}